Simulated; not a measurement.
{"formula": "K3VO2(SO4)2", "space_group": "P2_1", "property": "infrared spectrum", "method": {"name": "r²SCAN, from the harmonic vibrations at Γ and the Born charges", "program": "dft", "known_error": "In our tests of r²SCAN on 200 measured infrared and Raman lines of 41 crystals, half of the frequencies were within 1.6% and nine in ten within 7%, soft ones worst, but no intensity was compared with a measurement."}, "notes": ["By symmetry, the optical modes are 47A + 46B, seen in both Raman and infrared spectra.", "Only a few kinds of bond are examined in naming a mode's motion, so it may also stretch others.", "The lines are at their harmonic, transverse frequencies. Stability away from Γ wasn't calculated. Intensities are areas, averaged over directions and for a mole of the formula as it's written. A relative one has the largest as 100. Brackets give the direction of the field that is absorbed. Only the main shares of the kinetic energy are given.", "The remaining notes are on the crystal's structure and ground state.", "In a chromate or an alkali metal's vanadate, the gap in r²SCAN can be too wide, as four were by 15 to 23% in our tests."], "caution": "Some of these results are doubtful; see the notes after them.", "structure": {"cell": {"a": 7.369, "b": 7.23, "c": 10.007, "beta": 104.27}, "sites": [["K", "2a", 0.0128, 0, 0.2333], ["K", "2a", 0.2856, 0.5651, 0.4508], ["K", "2a", 0.4157, 0.2628, 0.0901], ["V", "2a", 0.2497, -0.0112, 0.6462], ["S", "2a", 0.0525, 0.9662, 0.8452], ["S", "2a", 0.4642, 0.2995, 0.7537], ["O", "2a", 0.0572, 0.1334, 0.7586], ["O", "2a", 0.0788, 0.9517, 0.5121], ["O", "2a", 0.1198, 0.0033, 0.9912], ["O", "2a", 0.1294, 0.3751, 0.1923], ["O", "2a", 0.1938, 0.8403, 0.7964], ["O", "2a", 0.3268, 0.2379, 0.6162], ["O", "2a", 0.3611, 0.8499, 0.2794], ["O", "2a", 0.3783, 0.4535, 0.81], ["O", "2a", 0.4224, 0.8598, 0.6267], ["O", "2a", 0.4768, 0.1321, 0.8406]], "relaxed_in": "r²SCAN", "starting_structure": "a calculated one from the Materials Project"}, "values": {"infrared_active_lines": 93, "strongest_line_cm-1": 1176, "its_intensity_km_per_mol": 814, "total_intensity_km_per_mol": 6760, "highest_polar_longitudinal_frequency_cm-1": 1295, "lines": [{"frequency_cm-1": 44, "symmetry": "A (∥ b)", "relative_intensity": 0, "raman_active": true, "kinetic_energy": "O 47%, K 28%, V 17%"}, {"frequency_cm-1": 50, "symmetry": "A (∥ b)", "relative_intensity": 0, "raman_active": true, "kinetic_energy": "O 45%, K 28%"}, {"frequency_cm-1": 53, "symmetry": "B (⊥ b)", "relative_intensity": 0, "raman_active": true, "kinetic_energy": "O 61%, V 20%"}, {"frequency_cm-1": 55, "symmetry": "A (∥ b)", "relative_intensity": 0, "raman_active": true, "kinetic_energy": "O 63%, K 18%"}, {"frequency_cm-1": 55, "symmetry": "B (⊥ b)", "relative_intensity": 0, "raman_active": true, "kinetic_energy": "O 64%, S 23%"}, {"frequency_cm-1": 63, "symmetry": "A (∥ b)", "relative_intensity": 0, "raman_active": true, "kinetic_energy": "O 61%, S 19%, K 17%"}, {"frequency_cm-1": 69, "symmetry": "A (∥ b)", "relative_intensity": 0, "raman_active": true, "kinetic_energy": "O 50%, K 31%, S 16%"}, {"frequency_cm-1": 73, "symmetry": "B (⊥ b)", "relative_intensity": 0, "raman_active": true, "kinetic_energy": "O 53%, K 37%"}, {"frequency_cm-1": 76, "symmetry": "B (⊥ b)", "relative_intensity": 0, "raman_active": true, "kinetic_energy": "O 53%, K 28%, S 19%"}, {"frequency_cm-1": 81, "symmetry": "A (∥ b)", "relative_intensity": 0, "raman_active": true, "kinetic_energy": "K 53%, O 36%"}, {"frequency_cm-1": 82, "symmetry": "B (⊥ b)", "relative_intensity": 3, "raman_active": true, "kinetic_energy": "K 47%, O 45%"}, {"frequency_cm-1": 86, "symmetry": "A (∥ b)", "relative_intensity": 1, "raman_active": true, "kinetic_energy": "O 54%, K 38%"}, {"frequency_cm-1": 90, "symmetry": "B (⊥ b)", "relative_intensity": 0, "raman_active": true, "kinetic_energy": "O 48%, K 34%"}, {"frequency_cm-1": 91, "symmetry": "B (⊥ b)", "relative_intensity": 2, "raman_active": true, "kinetic_energy": "K 51%, O 42%"}, {"frequency_cm-1": 102, "symmetry": "A (∥ b)", "relative_intensity": 0, "raman_active": true, "kinetic_energy": "O 47%, K 35%"}, {"frequency_cm-1": 105, "symmetry": "A (∥ b)", "relative_intensity": 0, "raman_active": true, "kinetic_energy": "K 66%, O 24%"}, {"frequency_cm-1": 108, "symmetry": "B (⊥ b)", "relative_intensity": 5, "raman_active": true, "kinetic_energy": "O 50%, K 42%"}, {"frequency_cm-1": 109, "symmetry": "A (∥ b)", "relative_intensity": 0, "raman_active": true, "kinetic_energy": "K 50%, O 43%"}, {"frequency_cm-1": 111, "symmetry": "B (⊥ b)", "relative_intensity": 0, "raman_active": true, "kinetic_energy": "K 45%, O 44%"}, {"frequency_cm-1": 117, "symmetry": "A (∥ b)", "relative_intensity": 0, "raman_active": true, "kinetic_energy": "K 77%, O 15%"}, {"frequency_cm-1": 118, "symmetry": "B (⊥ b)", "relative_intensity": 2, "raman_active": true, "kinetic_energy": "K 48%, O 43%"}, {"frequency_cm-1": 119, "symmetry": "A (∥ b)", "relative_intensity": 2, "raman_active": true, "kinetic_energy": "K 63%, O 33%"}, {"frequency_cm-1": 127, "symmetry": "B (⊥ b)", "relative_intensity": 1, "raman_active": true, "kinetic_energy": "K 81%"}, {"frequency_cm-1": 129, "symmetry": "A (∥ b)", "relative_intensity": 3, "raman_active": true, "kinetic_energy": "K 63%, O 29%"}, {"frequency_cm-1": 132, "symmetry": "B (⊥ b)", "relative_intensity": 6, "raman_active": true, "kinetic_energy": "K 75%, O 21%"}, {"frequency_cm-1": 135, "symmetry": "B (⊥ b)", "relative_intensity": 8, "raman_active": true, "kinetic_energy": "K 61%, O 27%"}, {"frequency_cm-1": 136, "symmetry": "A (∥ b)", "relative_intensity": 3, "raman_active": true, "kinetic_energy": "O 45%, K 37%"}, {"frequency_cm-1": 139, "symmetry": "A (∥ b)", "relative_intensity": 0, "raman_active": true, "kinetic_energy": "K 69%, O 27%"}, {"frequency_cm-1": 140, "symmetry": "B (⊥ b)", "relative_intensity": 2, "raman_active": true, "kinetic_energy": "K 63%, O 31%"}, {"frequency_cm-1": 147, "symmetry": "B (⊥ b)", "relative_intensity": 4, "raman_active": true, "kinetic_energy": "O 57%, K 34%"}, {"frequency_cm-1": 148, "symmetry": "A (∥ b)", "relative_intensity": 6, "raman_active": true, "kinetic_energy": "K 73%, O 22%"}, {"frequency_cm-1": 150, "symmetry": "B (⊥ b)", "relative_intensity": 6, "raman_active": true, "kinetic_energy": "K 75%, O 21%"}, {"frequency_cm-1": 151, "symmetry": "A (∥ b)", "relative_intensity": 0, "raman_active": true, "kinetic_energy": "O 48%, K 44%"}, {"frequency_cm-1": 158, "symmetry": "A (∥ b)", "relative_intensity": 3, "raman_active": true, "kinetic_energy": "O 52%, K 37%"}, {"frequency_cm-1": 158, "symmetry": "B (⊥ b)", "relative_intensity": 2, "raman_active": true, "kinetic_energy": "K 48%, O 44%"}, {"frequency_cm-1": 163, "symmetry": "A (∥ b)", "relative_intensity": 0, "raman_active": true, "kinetic_energy": "O 83%"}, {"frequency_cm-1": 169, "symmetry": "B (⊥ b)", "relative_intensity": 2, "raman_active": true, "kinetic_energy": "O 68%, K 20%"}, {"frequency_cm-1": 179, "symmetry": "A (∥ b)", "relative_intensity": 2, "raman_active": true, "kinetic_energy": "O 68%, K 22%"}, {"frequency_cm-1": 179, "symmetry": "B (⊥ b)", "relative_intensity": 2, "raman_active": true, "kinetic_energy": "O 70%, K 18%"}, {"frequency_cm-1": 201, "symmetry": "A (∥ b)", "relative_intensity": 1, "raman_active": true, "kinetic_energy": "O 72%"}, {"frequency_cm-1": 206, "symmetry": "B (⊥ b)", "relative_intensity": 2, "raman_active": true, "kinetic_energy": "O 71%"}, {"frequency_cm-1": 237, "symmetry": "A (∥ b)", "relative_intensity": 0, "raman_active": true, "kinetic_energy": "O 85%"}, {"frequency_cm-1": 244, "symmetry": "B (⊥ b)", "relative_intensity": 0, "raman_active": true, "kinetic_energy": "O 87%"}, {"frequency_cm-1": 255, "symmetry": "B (⊥ b)", "relative_intensity": 0, "raman_active": true, "kinetic_energy": "O 76%"}, {"frequency_cm-1": 255, "symmetry": "A (∥ b)", "relative_intensity": 0, "raman_active": true, "kinetic_energy": "O 78%"}, {"frequency_cm-1": 269, "symmetry": "A (∥ b)", "relative_intensity": 0, "raman_active": true, "kinetic_energy": "O 93%"}, {"frequency_cm-1": 272, "symmetry": "B (⊥ b)", "relative_intensity": 0, "raman_active": true, "kinetic_energy": "O 93%"}, {"frequency_cm-1": 302, "symmetry": "A (∥ b)", "relative_intensity": 0, "raman_active": true, "kinetic_energy": "O 77%"}, {"frequency_cm-1": 303, "symmetry": "B (⊥ b)", "relative_intensity": 1, "raman_active": true, "kinetic_energy": "O 77%"}, {"frequency_cm-1": 377, "symmetry": "A (∥ b)", "relative_intensity": 13, "raman_active": true, "kinetic_energy": "V 49%, O 46%"}, {"frequency_cm-1": 378, "symmetry": "B (⊥ b)", "relative_intensity": 14, "raman_active": true, "kinetic_energy": "V 49%, O 47%"}, {"frequency_cm-1": 412, "symmetry": "A (∥ b)", "relative_intensity": 0, "raman_active": true, "kinetic_energy": "O 97%"}, {"frequency_cm-1": 413, "symmetry": "B (⊥ b)", "relative_intensity": 0, "raman_active": true, "kinetic_energy": "O 97%"}, {"frequency_cm-1": 414, "symmetry": "B (⊥ b)", "relative_intensity": 0, "raman_active": true, "kinetic_energy": "O 99%"}, {"frequency_cm-1": 415, "symmetry": "A (∥ b)", "relative_intensity": 0, "raman_active": true, "kinetic_energy": "O 98%"}, {"frequency_cm-1": 433, "symmetry": "A (∥ b)", "relative_intensity": 0, "raman_active": true, "kinetic_energy": "O 83%, V 17%"}, {"frequency_cm-1": 435, "symmetry": "B (⊥ b)", "relative_intensity": 2, "raman_active": true, "kinetic_energy": "O 82%, V 18%"}, {"frequency_cm-1": 511, "symmetry": "A (∥ b)", "relative_intensity": 1, "raman_active": true, "kinetic_energy": "O 84%"}, {"frequency_cm-1": 514, "symmetry": "B (⊥ b)", "relative_intensity": 9, "raman_active": true, "kinetic_energy": "O 83%"}, {"frequency_cm-1": 522, "symmetry": "A (∥ b)", "relative_intensity": 0, "raman_active": true, "kinetic_energy": "O 87%"}, {"frequency_cm-1": 526, "symmetry": "B (⊥ b)", "relative_intensity": 1, "raman_active": true, "kinetic_energy": "O 88%"}, {"frequency_cm-1": 582, "symmetry": "B (⊥ b)", "relative_intensity": 10, "raman_active": true, "kinetic_energy": "O 78%, S 22%"}, {"frequency_cm-1": 582, "symmetry": "A (∥ b)", "relative_intensity": 0, "raman_active": true, "kinetic_energy": "O 78%, S 21%"}, {"frequency_cm-1": 595, "symmetry": "A (∥ b)", "relative_intensity": 0, "raman_active": true, "kinetic_energy": "O 80%, S 20%"}, {"frequency_cm-1": 596, "symmetry": "B (⊥ b)", "relative_intensity": 4, "raman_active": true, "kinetic_energy": "O 80%, S 19%"}, {"frequency_cm-1": 611, "symmetry": "A (∥ b)", "relative_intensity": 8, "raman_active": true, "kinetic_energy": "O 78%, S 21%"}, {"frequency_cm-1": 612, "symmetry": "B (⊥ b)", "relative_intensity": 7, "raman_active": true, "kinetic_energy": "O 76%, S 23%"}, {"frequency_cm-1": 615, "symmetry": "B (⊥ b)", "relative_intensity": 4, "raman_active": true, "kinetic_energy": "O 75%, S 22%"}, {"frequency_cm-1": 615, "symmetry": "A (∥ b)", "relative_intensity": 0, "raman_active": true, "kinetic_energy": "O 75%, S 23%"}, {"frequency_cm-1": 658, "symmetry": "B (⊥ b)", "relative_intensity": 36, "raman_active": true, "kinetic_energy": "O 83%"}, {"frequency_cm-1": 666, "symmetry": "A (∥ b)", "relative_intensity": 9, "raman_active": true, "kinetic_energy": "O 84%"}, {"frequency_cm-1": 672, "symmetry": "A (∥ b)", "relative_intensity": 24, "raman_active": true, "kinetic_energy": "O 86%"}, {"frequency_cm-1": 677, "symmetry": "B (⊥ b)", "relative_intensity": 2, "raman_active": true, "kinetic_energy": "O 87%"}, {"frequency_cm-1": 859, "symmetry": "B (⊥ b)", "relative_intensity": 30, "raman_active": true, "kinetic_energy": "O 70%, S 28%", "motion": "stretches S–O"}, {"frequency_cm-1": 864, "symmetry": "A (∥ b)", "relative_intensity": 7, "raman_active": true, "kinetic_energy": "O 71%, S 27%", "motion": "stretches S–O"}, {"frequency_cm-1": 893, "symmetry": "B (⊥ b)", "relative_intensity": 31, "raman_active": true, "kinetic_energy": "O 74%, S 25%", "motion": "stretches S–O"}, {"frequency_cm-1": 897, "symmetry": "A (∥ b)", "relative_intensity": 19, "raman_active": true, "kinetic_energy": "O 74%, S 25%", "motion": "stretches S–O"}, {"frequency_cm-1": 946, "symmetry": "B (⊥ b)", "relative_intensity": 81, "raman_active": true, "kinetic_energy": "O 74%, V 25%"}, {"frequency_cm-1": 952, "symmetry": "A (∥ b)", "relative_intensity": 3, "raman_active": true, "kinetic_energy": "O 74%, V 25%"}, {"frequency_cm-1": 977, "symmetry": "A (∥ b)", "relative_intensity": 14, "raman_active": true, "kinetic_energy": "O 80%, V 20%"}, {"frequency_cm-1": 980, "symmetry": "B (⊥ b)", "relative_intensity": 42, "raman_active": true, "kinetic_energy": "O 81%, V 19%"}, {"frequency_cm-1": 1020, "symmetry": "A (∥ b)", "relative_intensity": 15, "raman_active": true, "kinetic_energy": "O 79%, S 19%", "motion": "stretches S–O"}, {"frequency_cm-1": 1021, "symmetry": "B (⊥ b)", "relative_intensity": 11, "raman_active": true, "kinetic_energy": "O 78%, S 20%", "motion": "stretches S–O"}, {"frequency_cm-1": 1035, "symmetry": "B (⊥ b)", "relative_intensity": 29, "raman_active": true, "kinetic_energy": "O 82%, S 16%", "motion": "stretches S–O"}, {"frequency_cm-1": 1041, "symmetry": "A (∥ b)", "relative_intensity": 0, "raman_active": true, "kinetic_energy": "O 81%, S 17%", "motion": "stretches S–O"}, {"frequency_cm-1": 1175, "symmetry": "B (⊥ b)", "relative_intensity": 79, "raman_active": true, "kinetic_energy": "O 59%, S 41%", "motion": "stretches S–O"}, {"frequency_cm-1": 1176, "symmetry": "A (∥ b)", "relative_intensity": 100, "raman_active": true, "kinetic_energy": "O 57%, S 42%", "motion": "stretches S–O"}, {"frequency_cm-1": 1183, "symmetry": "A (∥ b)", "relative_intensity": 5, "raman_active": true, "kinetic_energy": "O 57%, S 42%", "motion": "stretches S–O"}, {"frequency_cm-1": 1189, "symmetry": "B (⊥ b)", "relative_intensity": 0, "raman_active": true, "kinetic_energy": "O 56%, S 44%", "motion": "stretches S–O"}, {"frequency_cm-1": 1235, "symmetry": "B (⊥ b)", "relative_intensity": 69, "raman_active": true, "kinetic_energy": "O 55%, S 45%", "motion": "stretches S–O"}, {"frequency_cm-1": 1240, "symmetry": "A (∥ b)", "relative_intensity": 0, "raman_active": true, "kinetic_energy": "O 55%, S 45%", "motion": "stretches S–O"}, {"frequency_cm-1": 1257, "symmetry": "A (∥ b)", "relative_intensity": 7, "raman_active": true, "kinetic_energy": "O 55%, S 45%", "motion": "stretches S–O"}, {"frequency_cm-1": 1274, "symmetry": "B (⊥ b)", "relative_intensity": 66, "raman_active": true, "kinetic_energy": "O 55%, S 45%", "motion": "stretches S–O"}]}, "ground_state": {"method": "r²SCAN", "program": "dft", "energy_above_hull_meV_per_atom": 7, "magnetic_order": "none"}, "notes_on_the_results": {"notes": ["The second strongest line, at 946 cm⁻¹, is 81% as strong as the strongest, so a small error could make them change places.", "The Born charges, as means over directions and each element's atoms, are 1.24 for K, 3.08 for V, 3.17 for S and −1.31 for O. A line's dipole needn't follow from the mean Born charges, since their principal values run from 2.16 to 4.10 for S and from −2.48 to −0.56 for O."]}, "run_times": {"this_property": ["r²SCAN DFPT Γ-point phonons, permittivity and Born charges with their ground state (32 atoms, 24 k-points, further k-points of its own for the field's response): 2.2 min on 16 vCPUs (AMD EPYC)."]}}